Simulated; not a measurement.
{"formula": "CuC2NH2Br", "space_group": "P-1", "property": "dielectric response", "method": {"name": "r²SCAN perturbation theory for the field, and r²SCAN+rVV10 finite displacements for the vibrations, at 0 K", "program": "dft", "known_error": "In our tests against measurements, in r²SCAN, electronic permittivities under 5, in transition metals' compounds, were typically 10% off (4 crystals), and static ones under 20 were 4% off (85, mostly measured at room temperature), but no tested crystal was molecular or hydrogen-bonded."}, "notes": ["Harmonic stretches of bonds to H lie several per cent above the real ones.", "In our tests on crystals that have gaps under 1.5 eV and no Pb or Bi, the electronic permittivity was up to 40% off.", "Our six compounds of Cu had electronic permittivities 15 to 38% too high.", "Any group that turns in the real crystal, and would add to the static permittivity, is held here in one orientation.", "The indices and the reflectance, at normal incidence, hold well below the gap and above the vibrations, and the polarisability is by Clausius and Mossotti's relation. A single permittivity is a mean over directions, and the single index and the reflectance follow from the mean electronic permittivity. The principal indices are listed lowest first, and the birefringence is their spread.", "Tensors have x along a and y in the plane of a and b, and a Born tensor is that of the atom at its site's listed position, with a row for each direction of the field. An element's sites are numbered in the structure's order.", "The listed frequencies are harmonic, at Γ and transverse, with each degenerate set given once. Stability away from Γ wasn't calculated.", "The remaining notes are on the crystal's structure and ground state.", "r²SCAN binds monovalent Cu in halides too weakly against divalent Cu and the metal, by 0.3 to 0.5 eV for each Cu atom in our tests against measurement. So it makes the real CuCl, CuBr and CuI unstable, and halides with less Cu too stable.", "r²SCAN+rVV10 puts Cu's and Ag's filled d levels too high, so such a compound's gap is typically 0.6 to 1.1 eV too narrow, and can close."], "caution": "Some of these results are doubtful; see the notes after them.", "structure": {"cell": {"a": 3.772, "b": 6.897, "c": 7.734, "alpha": 109.03, "beta": 99.26, "gamma": 95.76}, "sites": [["Cu", "2i", 0.1986, 0.443, 0.3728], ["C", "2i", 0.1148, 0.8262, 0.0098], ["C", "2i", 0.1887, 0.0068, 0.1643], ["N", "2i", 0.0746, 0.1826, 0.1561], ["H", "2i", 0.2102, 0.6857, 0.0181], ["H", "2i", 0.3403, 0.0117, 0.2976], ["Br", "2i", 0.2698, 0.3325, 0.6508]], "relaxed_in": "r²SCAN+rVV10", "starting_structure": "a measured one from the Crystallography Open Database"}, "values": {"static_permittivity": 5.25, "electronic_permittivity": 4.23, "ionic_permittivity": 1.02, "refractive_index": 2.06, "principal_refractive_indices": [1.867, 2.033, 2.252], "birefringence": 0.384, "reflectance_below_the_gap": 0.12, "electronic_polarisability_Å3_per_formula_unit": 11.5, "static_permittivity_tensor": [[5.39, 0.16, 0.14], [0.16, 5.01, 0.24], [0.14, 0.24, 5.35]], "electronic_permittivity_tensor": [[3.5, -0.02, 0.09], [-0.02, 4.42, 0.44], [0.09, 0.44, 4.77]], "born_charges_e": [{"site": "Cu", "mean": 0.69, "tensor": [[1.1, -0.03, -0.02], [0.1, 0.64, -0.47], [0.09, -0.41, 0.33]]}, {"site": "C1", "mean": 0.06, "tensor": [[0.13, -0.13, -0.17], [0.02, 0.46, 0.39], [-0.07, -0.27, -0.42]]}, {"site": "C2", "mean": 0.01, "tensor": [[0.11, 0.15, 0.18], [0.18, -0.42, -0.5], [0, 0.12, 0.35]]}, {"site": "N", "mean": -0.09, "tensor": [[-0.48, -0.01, 0.06], [-0.2, 0.05, 0.23], [0.05, 0.26, 0.16]]}, {"site": "H1", "mean": 0.14, "tensor": [[0.14, 0.03, 0], [0.02, 0.04, -0.09], [-0.01, 0.04, 0.23]]}, {"site": "H2", "mean": 0.16, "tensor": [[0.15, -0.02, -0.05], [-0.02, 0.23, 0.12], [-0.03, 0.01, 0.12]]}, {"site": "Br", "mean": -0.97, "tensor": [[-1.15, 0.02, 0], [-0.1, -1.0, 0.32], [-0.02, 0.25, -0.77]]}], "infrared_active_frequencies_cm-1": [73, 95, 111, 134, 171, 274, 362, 449, 808, 992, 1069, 1104, 1133, 1261, 1442, 1496, 3166, 3177], "permittivity_that_each_adds": [0.12, 0.13, 0.47, 0.01, 0.2, 0.01, 0.0, 0.04, 0.01, 0.0, 0.0, 0.0, 0.0, 0.0, 0.01, 0.0, 0.0, 0.0], "other_optical_frequencies_cm-1": [46, 61, 110, 120, 133, 138, 165, 187, 221, 665, 710, 756, 922, 987, 1044, 1233, 1354, 1521, 1616, 3165, 3179], "highest_polar_longitudinal_frequency_cm-1": 3177}, "ground_state": {"method": "r²SCAN+rVV10", "program": "dft", "energy_above_hull_meV_per_atom": 209, "magnetic_order": "none"}, "notes_on_the_results": {"notes": ["Light that passes straight through the layers has indices of 1.869 and 2.251, which differ by 0.382. The least direct gap is only 1.29 eV in r²SCAN+rVV10, whose gaps are usually too narrow, so the electronic permittivity and the figures that grow with it may be too large. In our tests r²SCAN's ε∞ was 7% above measurement in GaAs, but 29% in Cu₂O, whose band edge has d states.", "For a field straight across the layers the static permittivity is 4.89. Of the 1.02 that the ions add to the mean permittivity, 0.47 comes from the vibration at 111 cm⁻¹ (kinetic energy 56% Br and 30% Cu), 0.20 from that at 171 cm⁻¹ (49% Br and 48% Cu) and 0.13 from that at 95 cm⁻¹ (50% Br and 37% Cu). The lowest vibration that adds 0.1 or more is at 73 cm⁻¹ (39% C, 37% Cu and 16% N), and adds 0.12. The polar vibrations' mean frequency, weighted by what each adds and taken over inverse squares, is 110 cm⁻¹.", "The lowest optical vibration's kinetic energy is 62% Br and 32% Cu, and the highest one's 91% H.", "The structure's symmetry forbids piezoelectricity."]}, "run_times": {"this_property": ["r²SCAN+rVV10 finite-difference Γ-point phonons with their ground state (14 atoms, 128 k-points): 2.7 min on 16 vCPUs (AMD EPYC).", "r²SCAN DFPT permittivity and Born charges with their ground state (14 atoms, 128 k-points, further k-points of its own for the field's response): 33 s on 16 vCPUs (AMD EPYC).", "Together these used 52 vCPU-minutes."]}}